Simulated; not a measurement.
{"material": "amorphous Tb₀.₇Ba₀.₃O₀.₉₈N₀.₂₅ on 4H-SiC", "family": "amorphous insulators on GaN and silicon carbide", "design": {"channel": "4H-SiC", "host": "Tb", "guest": "Ba", "share": 0.3, "nitrogen": 0.2}, "what": "one periodic stack of amorphous Tb₀.₇Ba₀.₃O₀.₉₈N₀.₂₅ and 4H-SiC(0001), with two interfaces", "formula": "Ba12Tb28C120H24N12O48Si120", "method": "Quenched from the melt with the learned potential PET-MAD, and partly relaxed in r²SCAN (our DFT code) with the channel's inner planes held. The barriers use this stack's line-up, HSE06 edges for the channel, and dielectric-dependent PBE0 edges for the vibrating glass. The channel is two mirrored halves, whose backs are capped with hydrogen and face each other across a gap.", "check_against_measurements": {"summary": "Barriers for holes were compared with 18 photoemission values from three groups, mostly of simple oxides on GaN. A change of insulator within one group's values was 0.63 eV off, against 1.03 eV for predicting no change, but among the metal oxides alone it was hardly better than predicting no change. Barriers for electrons failed the same check (1.6 eV off, no better than no change), and oxynitrides, the interface's own dipole and the other properties are unchecked.", "properties": {"barrier for holes": {"bar": "missed, with an error in a change of 0.63 eV, where 0.5 was allowed and predicting no change gives 1.03", "least_change_taken_as_resolved": "0.65 eV"}}, "failed": {"barrier for electrons": "an error in a change of 1.63 eV, against a bar of 0.50 and 1.60 for predicting no change"}}, "caveats": ["The learned potential treated Tb as Y. DFT has Tb with its 4f shell in the core, so the edges leave out any 4f levels.", "By our own rule, a cell is partly crystallised if its cations' strongest Bragg peak is over half a perfect crystal's. Glassy ones have 0.15 to 0.4 of it, and some lie between.", "The hybrid's gaps of these glasses can miss those of real films by about 2 eV either way. Silica's is 9.9 eV against a measured 8.9 (Afanas'ev and Stesmans, 2000), and MgO's barriers on GaN are 2.3 eV for holes and 0.1 for electrons, against a measured 1.2 and 2.8 (Supardan and colleagues, 2019)."], "caution": "Some of these results are doubtful; see the notes after them.", "quench_ps": 13.8, "partly_crystallised": false, "strongest_bragg_peak_of_the_cations": 0.395, "barriers_ev": {"electrons": -1.036, "holes": 1.08}, "r2scan_gap_at_one_k_point_ev": 0.669, "largest_force_left_ev_angstrom": 0.289, "structure_from_learned_potential": {"lattice_angstrom": [[9.228, 5.328, 0.0], [-9.228, 5.328, 0.0], [0.0, 0.0, 49.649]], "sites_fractional": [["Si", 0.9989, 0.4959, 0.5543], ["Si", 0.1628, 0.8252, 0.5557], ["Si", 0.0017, 0.0011, 0.5523], ["Si", 0.1729, 0.338, 0.5524], ["Si", 0.341, 0.6705, 0.5532], ["Si", 0.3338, 0.1681, 0.5514], ["Si", 0.5052, 0.504, 0.5514], ["Si", 0.678, 0.836, 0.5509], ["Si", 0.5036, 0.0049, 0.5555], ["Si", 0.6633, 0.3373, 0.5536], ["Si", 0.8358, 0.6655, 0.5409], ["Si", 0.8333, 0.1644, 0.554], ["C", 0.1681, 0.6637, 0.541], ["C", 0.3318, 0.997, 0.5411], ["C", 0.1672, 0.1678, 0.5394], ["C", 0.3379, 0.5036, 0.5394], ["C", 0.5072, 0.8378, 0.5406], ["C", 0.4997, 0.3351, 0.5388], ["C", 0.6689, 0.667, 0.5373], ["C", 0.8382, 0.0023, 0.5387], ["C", 0.6677, 0.1706, 0.5408], ["C", 0.8347, 0.4977, 0.5391], ["C", 0.0026, 0.8345, 0.5393], ["C", 0.0021, 0.3328, 0.5404], ["Si", 0.1676, 0.6662, 0.5024], ["Si", 0.3335, 0.9989, 0.5025], ["Si", 0.1663, 0.1672, 0.5014], ["Si", 0.3333, 0.5003, 0.5015], ["Si", 0.5011, 0.8351, 0.5021], ["Si", 0.4994, 0.3327, 0.5013], ["Si", 0.6655, 0.6667, 0.4996], ["Si", 0.8342, 0.0014, 0.5013], ["Si", 0.666, 0.1668, 0.5025], ["Si", 0.8336, 0.4976, 0.5005], ["Si", 0.0023, 0.8353, 0.5005], ["Si", 0.0006, 0.3333, 0.5021], ["C", 0.1667, 0.5, 0.4887], ["C", 0.3333, 0.8333, 0.4887], ["C", 0.1667, 1.0, 0.4887], ["C", 0.3333, 0.3333, 0.4887], ["C", 0.5, 0.6667, 0.4887], ["C", 0.5, 0.1667, 0.4887], ["C", 0.6667, 0.5, 0.4887], ["C", 0.8333, 0.8333, 0.4887], ["C", 0.6667, 1.0, 0.4887], ["C", 0.8333, 0.3333, 0.4887], ["C", 0.0, 0.6667, 0.4887], ["C", 0.0, 0.1667, 0.4887], ["Si", 0.1667, 0.5, 0.4505], ["Si", 0.3333, 0.8333, 0.4505], ["Si", 0.1667, 1.0, 0.4505], ["Si", 0.3333, 0.3333, 0.4505], ["Si", 0.5, 0.6667, 0.4505], ["Si", 0.5, 0.1667, 0.4505], ["Si", 0.6667, 0.5, 0.4505], ["Si", 0.8333, 0.8333, 0.4505], ["Si", 0.6667, 1.0, 0.4505], ["Si", 0.8333, 0.3333, 0.4505], ["Si", 0.0, 0.6667, 0.4505], ["Si", 0.0, 0.1667, 0.4505], ["C", 0.1667, 0.6667, 0.4378], ["C", 0.3333, 0.0, 0.4378], ["C", 0.1667, 0.1667, 0.4378], ["C", 0.3333, 0.5, 0.4378], ["C", 0.5, 0.8333, 0.4378], ["C", 0.5, 0.3333, 0.4378], ["C", 0.6667, 0.6667, 0.4378], ["C", 0.8333, 0.0, 0.4378], ["C", 0.6667, 0.1667, 0.4378], ["C", 0.8333, 0.5, 0.4378], ["C", 0.0, 0.8333, 0.4378], ["C", 0.0, 0.3333, 0.4378], ["Si", 0.1667, 0.6667, 0.3998], ["Si", 0.3333, 0.0, 0.3998], ["Si", 0.1667, 0.1667, 0.3998], ["Si", 0.3333, 0.5, 0.3998], ["Si", 0.5, 0.8333, 0.3998], ["Si", 0.5, 0.3333, 0.3998], ["Si", 0.6667, 0.6667, 0.3998], ["Si", 0.8333, 0.0, 0.3998], ["Si", 0.6667, 0.1667, 0.3998], ["Si", 0.8333, 0.5, 0.3998], ["Si", 0.0, 0.8333, 0.3998], ["Si", 0.0, 0.3333, 0.3998], ["C", 1.0, 0.5, 0.3873], ["C", 0.1667, 0.8333, 0.3873], ["C", 0.0, 0.0, 0.3873], ["C", 0.1667, 0.3333, 0.3873], ["C", 0.3333, 0.6667, 0.3873], ["C", 0.3333, 0.1667, 0.3873], ["C", 0.5, 0.5, 0.3873], ["C", 0.6667, 0.8333, 0.3873], ["C", 0.5, 1.0, 0.3873], ["C", 0.6667, 0.3333, 0.3873], ["C", 0.8333, 0.6667, 0.3873], ["C", 0.8333, 0.1667, 0.3873], ["Si", 1.0, 0.5, 0.3491], ["Si", 0.1667, 0.8333, 0.3491], ["Si", 0.0, 0.0, 0.3491], ["Si", 0.1667, 0.3333, 0.3491], ["Si", 0.3333, 0.6667, 0.3491], ["Si", 0.3333, 0.1667, 0.3491], ["Si", 0.5, 0.5, 0.3491], ["Si", 0.6667, 0.8333, 0.3491], ["Si", 0.5, 1.0, 0.3491], ["Si", 0.6667, 0.3333, 0.3491], ["Si", 0.8333, 0.6667, 0.3491], ["Si", 0.8333, 0.1667, 0.3491], ["C", 0.1667, 0.6667, 0.3364], ["C", 0.3333, 0.0, 0.3364], ["C", 0.1667, 0.1667, 0.3364], ["C", 0.3333, 0.5, 0.3364], ["C", 0.5, 0.8333, 0.3364], ["C", 0.5, 0.3333, 0.3364], ["C", 0.6667, 0.6667, 0.3364], ["C", 0.8333, 0.0, 0.3364], ["C", 0.6667, 0.1667, 0.3364], ["C", 0.8333, 0.5, 0.3364], ["C", 0.0, 0.8333, 0.3364], ["C", 0.0, 0.3333, 0.3364], ["H", 0.1667, 0.6667, 0.3149], ["H", 0.3333, 0.0, 0.3149], ["H", 0.1667, 0.1667, 0.3149], ["H", 0.3333, 0.5, 0.3149], ["H", 0.5, 0.8333, 0.3149], ["H", 0.5, 0.3333, 0.3149], ["H", 0.6667, 0.6667, 0.3149], ["H", 0.8333, 0.0, 0.3149], ["H", 0.6667, 0.1667, 0.3149], ["H", 0.8333, 0.5, 0.3149], ["H", 0.0, 0.8333, 0.3149], ["H", 0.0, 0.3333, 0.3149], ["Si", 0.9973, 0.5016, 0.9977], ["Si", 0.1691, 0.8447, 0.9986], ["Si", 0.9932, 0.9974, 0.9992], ["Si", 0.1608, 0.3265, 0.9966], ["Si", 0.3293, 0.6693, 0.9982], ["Si", 0.3477, 0.1801, 0.9974], ["Si", 0.4983, 0.511, 0.0], ["Si", 0.6671, 0.8574, 0.0029], ["Si", 0.5236, 0.0027, 0.0003], ["Si", 0.6756, 0.3301, 0.9992], ["Si", 0.828, 0.6635, 0.9975], ["Si", 0.81, 0.1445, 0.003], ["C", 0.1646, 0.6707, 0.0109], ["C", 0.3445, 0.0074, 0.0095], ["C", 0.1688, 0.1649, 0.0104], ["C", 0.3246, 0.4989, 0.0111], ["C", 0.4903, 0.827, 0.0143], ["C", 0.5082, 0.3446, 0.0117], ["C", 0.6678, 0.6785, 0.0112], ["C", 0.8398, 0.0017, 0.0163], ["C", 0.6646, 0.1686, 0.0163], ["C", 0.8352, 0.5031, 0.0121], ["C", 0.9976, 0.8329, 0.0113], ["C", 0.9913, 0.3265, 0.0094], ["Si", 0.1661, 0.6675, 0.0498], ["Si", 0.3362, 0.0018, 0.0495], ["Si", 0.1674, 0.1666, 0.0495], ["Si", 0.3312, 0.4994, 0.0499], ["Si", 0.4974, 0.8316, 0.0515], ["Si", 0.5015, 0.3352, 0.0499], ["Si", 0.6674, 0.669, 0.0502], ["Si", 0.835, 0.0002, 0.0526], ["Si", 0.666, 0.1672, 0.0525], ["Si", 0.834, 0.5009, 0.0501], ["Si", 0.9992, 0.8327, 0.0499], ["Si", 0.9983, 0.3321, 0.0496], ["C", 0.1667, 0.5, 0.0633], ["C", 0.3333, 0.8333, 0.0633], ["C", 0.1667, 1.0, 0.0633], ["C", 0.3333, 0.3333, 0.0633], ["C", 0.5, 0.6667, 0.0633], ["C", 0.5, 0.1667, 0.0633], ["C", 0.6667, 0.5, 0.0633], ["C", 0.8333, 0.8333, 0.0633], ["C", 0.6667, 1.0, 0.0633], ["C", 0.8333, 0.3333, 0.0633], ["C", 0.0, 0.6667, 0.0633], ["C", 0.0, 0.1667, 0.0633], ["Si", 0.1667, 0.5, 0.1014], ["Si", 0.3333, 0.8333, 0.1014], ["Si", 0.1667, 1.0, 0.1014], ["Si", 0.3333, 0.3333, 0.1014], ["Si", 0.5, 0.6667, 0.1014], ["Si", 0.5, 0.1667, 0.1014], ["Si", 0.6667, 0.5, 0.1014], ["Si", 0.8333, 0.8333, 0.1014], ["Si", 0.6667, 1.0, 0.1014], ["Si", 0.8333, 0.3333, 0.1014], ["Si", 0.0, 0.6667, 0.1014], ["Si", 0.0, 0.1667, 0.1014], ["C", 0.1667, 0.6667, 0.1141], ["C", 0.3333, 0.0, 0.1141], ["C", 0.1667, 0.1667, 0.1141], ["C", 0.3333, 0.5, 0.1141], ["C", 0.5, 0.8333, 0.1141], ["C", 0.5, 0.3333, 0.1141], ["C", 0.6667, 0.6667, 0.1141], ["C", 0.8333, 0.0, 0.1141], ["C", 0.6667, 0.1667, 0.1141], ["C", 0.8333, 0.5, 0.1141], ["C", 0.0, 0.8333, 0.1141], ["C", 0.0, 0.3333, 0.1141], ["Si", 0.1667, 0.6667, 0.1522], ["Si", 0.3333, 0.0, 0.1522], ["Si", 0.1667, 0.1667, 0.1522], ["Si", 0.3333, 0.5, 0.1522], ["Si", 0.5, 0.8333, 0.1522], ["Si", 0.5, 0.3333, 0.1522], ["Si", 0.6667, 0.6667, 0.1522], ["Si", 0.8333, 0.0, 0.1522], ["Si", 0.6667, 0.1667, 0.1522], ["Si", 0.8333, 0.5, 0.1522], ["Si", 0.0, 0.8333, 0.1522], ["Si", 0.0, 0.3333, 0.1522], ["C", 1.0, 0.5, 0.1647], ["C", 0.1667, 0.8333, 0.1647], ["C", 0.0, 0.0, 0.1647], ["C", 0.1667, 0.3333, 0.1647], ["C", 0.3333, 0.6667, 0.1647], ["C", 0.3333, 0.1667, 0.1647], ["C", 0.5, 0.5, 0.1647], ["C", 0.6667, 0.8333, 0.1647], ["C", 0.5, 1.0, 0.1647], ["C", 0.6667, 0.3333, 0.1647], ["C", 0.8333, 0.6667, 0.1647], ["C", 0.8333, 0.1667, 0.1647], ["Si", 1.0, 0.5, 0.2029], ["Si", 0.1667, 0.8333, 0.2029], ["Si", 0.0, 0.0, 0.2029], ["Si", 0.1667, 0.3333, 0.2029], ["Si", 0.3333, 0.6667, 0.2029], ["Si", 0.3333, 0.1667, 0.2029], ["Si", 0.5, 0.5, 0.2029], ["Si", 0.6667, 0.8333, 0.2029], ["Si", 0.5, 1.0, 0.2029], ["Si", 0.6667, 0.3333, 0.2029], ["Si", 0.8333, 0.6667, 0.2029], ["Si", 0.8333, 0.1667, 0.2029], ["C", 0.1667, 0.6667, 0.2156], ["C", 0.3333, 0.0, 0.2156], ["C", 0.1667, 0.1667, 0.2156], ["C", 0.3333, 0.5, 0.2156], ["C", 0.5, 0.8333, 0.2156], ["C", 0.5, 0.3333, 0.2156], ["C", 0.6667, 0.6667, 0.2156], ["C", 0.8333, 0.0, 0.2156], ["C", 0.6667, 0.1667, 0.2156], ["C", 0.8333, 0.5, 0.2156], ["C", 0.0, 0.8333, 0.2156], ["C", 0.0, 0.3333, 0.2156], ["H", 0.1667, 0.6667, 0.2371], ["H", 0.3333, 0.0, 0.2371], ["H", 0.1667, 0.1667, 0.2371], ["H", 0.3333, 0.5, 0.2371], ["H", 0.5, 0.8333, 0.2371], ["H", 0.5, 0.3333, 0.2371], ["H", 0.6667, 0.6667, 0.2371], ["H", 0.8333, 0.0, 0.2371], ["H", 0.6667, 0.1667, 0.2371], ["H", 0.8333, 0.5, 0.2371], ["H", 0.0, 0.8333, 0.2371], ["H", 0.0, 0.3333, 0.2371], ["Tb", 0.4651, 0.8057, 0.7702], ["O", 0.1667, 0.8668, 0.9654], ["Ba", 0.3202, 0.4924, 0.9298], ["N", 0.3522, 0.2146, 0.7583], ["O", 0.9763, 0.4824, 0.5866], ["O", 0.7121, 0.2847, 0.7371], ["Ba", 0.8303, 0.5907, 0.6859], ["O", 0.2914, 0.0792, 0.7019], ["O", 0.8779, 0.2497, 0.8947], ["N", 0.9469, 0.8186, 0.7737], ["O", 0.3034, 0.6218, 0.6848], ["O", 0.017, 0.0945, 0.7492], ["O", 0.168, 0.7464, 0.8992], ["O", 0.6184, 0.227, 0.8017], ["O", 0.4967, 0.4571, 0.8393], ["Tb", 0.3941, 0.3664, 0.6109], ["Tb", 0.7811, 0.3971, 0.7771], ["O", 0.3123, 0.1597, 0.6401], ["O", 0.4512, 0.6205, 0.7484], ["O", 0.3331, 0.1793, 0.5844], ["Tb", 0.152, 0.9799, 0.6672], ["O", 0.4973, 0.5292, 0.9671], ["O", 0.6053, 0.476, 0.6544], ["O", 0.9552, 0.9864, 0.9668], ["O", 0.5393, 0.866, 0.8129], ["Tb", 0.5292, 0.4809, 0.7404], ["O", 0.087, 0.1366, 0.6814], ["Ba", 0.1629, 0.081, 0.9361], ["O", 0.848, 0.6553, 0.8546], ["O", 0.707, 0.6561, 0.7164], ["Ba", 0.7375, 0.712, 0.81], ["O", 0.7957, 0.0049, 0.7094], ["Tb", 0.4705, 0.1037, 0.7306], ["O", 0.9203, 0.8369, 0.6588], ["O", 0.8018, 0.6418, 0.9648], ["N", 0.5497, 0.5021, 0.9098], ["Tb", 0.2552, 0.6043, 0.7295], ["Tb", 0.4603, 0.3065, 0.8022], ["Tb", 0.5565, 0.8487, 0.6073], ["O", 0.7126, 0.9595, 0.7662], ["N", 0.2164, 0.6337, 0.7743], ["Tb", 0.8902, 0.087, 0.8738], ["O", 0.0031, 0.9912, 0.5852], ["O", 0.0893, 0.3615, 0.7173], ["O", 0.7013, 0.8211, 0.583], ["O", 0.2206, 0.2619, 0.8103], ["O", 0.9425, 0.2203, 0.6473], ["O", 0.3986, 0.3952, 0.7011], ["Ba", 0.3527, 0.7674, 0.8496], ["O", 0.5254, 0.5265, 0.5836], ["N", 0.8331, 0.1494, 0.5878], ["Tb", 0.8714, 0.1943, 0.7366], ["O", 0.1528, 0.3148, 0.9635], ["Tb", 0.4606, 0.263, 0.6735], ["Tb", 0.1342, 0.3553, 0.6733], ["N", 0.5033, 0.0062, 0.5903], ["Tb", 0.4904, 0.6011, 0.6701], ["Ba", 0.1681, 0.6077, 0.6192], ["O", 0.7517, 0.8506, 0.8853], ["Ba", 0.9251, 0.4514, 0.861], ["Tb", 0.831, 0.9896, 0.669], ["Ba", 0.8706, 0.2482, 0.9441], ["Tb", 0.648, 0.6127, 0.873], ["Ba", 0.7263, 0.2483, 0.6196], ["O", 0.628, 0.487, 0.7798], ["Tb", 0.1079, 0.432, 0.8008], ["O", 0.3335, 0.6877, 0.9646], ["N", 0.1351, 0.8075, 0.5893], ["Ba", 0.0766, 0.8783, 0.8658], ["O", 0.2676, 0.8703, 0.6502], ["O", 0.9011, 0.2748, 0.7781], ["Tb", 0.5945, 0.4144, 0.9477], ["O", 0.5537, 0.133, 0.6841], ["O", 0.1911, 0.344, 0.5859], ["N", 0.6912, 0.3022, 0.9665], ["Tb", 0.434, 0.8849, 0.6804], ["O", 0.3115, 0.4504, 0.6429], ["Tb", 0.2033, 0.2025, 0.723], ["Tb", 0.0121, 0.1694, 0.6076], ["Tb", 0.1574, 0.7015, 0.9417], ["Tb", 0.7228, 0.0873, 0.804], ["Tb", 0.8224, 0.8695, 0.7424], ["Tb", 0.0898, 0.738, 0.7903], ["O", 0.6611, 0.3648, 0.5854], ["O", 0.8803, 0.1551, 0.8343], ["O", 0.9517, 0.524, 0.8073], ["Tb", 0.1294, 0.0608, 0.7846], ["O", 0.1199, 0.1462, 0.8791], ["O", 0.3602, 0.6773, 0.5862], ["Ba", 0.7128, 0.7945, 0.9402], ["O", 0.1902, 0.9301, 0.8157], ["N", 0.4022, 0.8701, 0.7283], ["N", 0.5907, 0.8365, 0.6536], ["N", 0.1923, 0.4995, 0.844], ["Ba", 0.8548, 0.7202, 0.6054], ["O", 0.37, 0.2098, 0.9646], ["Tb", 0.31, 0.9941, 0.6086], ["N", 0.6715, 0.9979, 0.9778], ["O", 0.0114, 0.5124, 0.9645], ["Tb", 0.2609, 0.3422, 0.8514]]}, "structure_after_r2scan": {"lattice_angstrom": [[9.228, 5.328, 0.0], [-9.228, 5.328, 0.0], [0.0, 0.0, 49.649]], "sites_fractional": [["Si", 0.9958, 0.4953, 0.5538], ["Si", 0.1614, 0.823, 0.5553], ["Si", 0.0005, 0.9995, 0.5521], ["Si", 0.1719, 0.3378, 0.5524], ["Si", 0.3371, 0.6677, 0.5525], ["Si", 0.3316, 0.166, 0.5521], ["Si", 0.502, 0.5042, 0.5515], ["Si", 0.6775, 0.8359, 0.5509], ["Si", 0.5055, 0.0021, 0.5556], ["Si", 0.6598, 0.336, 0.5541], ["Si", 0.8335, 0.6648, 0.5413], ["Si", 0.8377, 0.166, 0.5541], ["C", 0.1659, 0.6625, 0.5406], ["C", 0.3326, 0.9966, 0.5416], ["C", 0.1664, 0.1669, 0.5396], ["C", 0.336, 0.5026, 0.5391], ["C", 0.5057, 0.8354, 0.5406], ["C", 0.497, 0.334, 0.5394], ["C", 0.6674, 0.6664, 0.5374], ["C", 0.8373, 0.0018, 0.5387], ["C", 0.6688, 0.1706, 0.5416], ["C", 0.8312, 0.4965, 0.5393], ["C", 0.0015, 0.8329, 0.5392], ["C", 0.0022, 0.334, 0.5401], ["Si", 0.1671, 0.6657, 0.5022], ["Si", 0.3337, 0.9988, 0.5026], ["Si", 0.1662, 0.1671, 0.5016], ["Si", 0.333, 0.4998, 0.5014], ["Si", 0.5011, 0.8347, 0.502], ["Si", 0.4988, 0.3325, 0.5015], ["Si", 0.6654, 0.6664, 0.4996], ["Si", 0.8341, 0.0014, 0.5013], ["Si", 0.6663, 0.1669, 0.5027], ["Si", 0.8329, 0.4976, 0.5005], ["Si", 0.0016, 0.8346, 0.5004], ["Si", 0.0008, 0.3336, 0.5021], ["C", 0.1667, 0.5, 0.4887], ["C", 0.3333, 0.8333, 0.4887], ["C", 0.1667, 1.0, 0.4887], ["C", 0.3333, 0.3333, 0.4887], ["C", 0.5, 0.6667, 0.4887], ["C", 0.5, 0.1667, 0.4887], ["C", 0.6667, 0.5, 0.4887], ["C", 0.8333, 0.8333, 0.4887], ["C", 0.6667, 1.0, 0.4887], ["C", 0.8333, 0.3333, 0.4887], ["C", 0.0, 0.6667, 0.4887], ["C", 0.0, 0.1667, 0.4887], ["Si", 0.1667, 0.5, 0.4505], ["Si", 0.3333, 0.8333, 0.4505], ["Si", 0.1667, 1.0, 0.4505], ["Si", 0.3333, 0.3333, 0.4505], ["Si", 0.5, 0.6667, 0.4505], ["Si", 0.5, 0.1667, 0.4505], ["Si", 0.6667, 0.5, 0.4505], ["Si", 0.8333, 0.8333, 0.4505], ["Si", 0.6667, 1.0, 0.4505], ["Si", 0.8333, 0.3333, 0.4505], ["Si", 0.0, 0.6667, 0.4505], ["Si", 0.0, 0.1667, 0.4505], ["C", 0.1667, 0.6667, 0.4378], ["C", 0.3333, 0.0, 0.4378], ["C", 0.1667, 0.1667, 0.4378], ["C", 0.3333, 0.5, 0.4378], ["C", 0.5, 0.8333, 0.4378], ["C", 0.5, 0.3333, 0.4378], ["C", 0.6667, 0.6667, 0.4378], ["C", 0.8333, 0.0, 0.4378], ["C", 0.6667, 0.1667, 0.4378], ["C", 0.8333, 0.5, 0.4378], ["C", 0.0, 0.8333, 0.4378], ["C", 0.0, 0.3333, 0.4378], ["Si", 0.1667, 0.6667, 0.3998], ["Si", 0.3333, 0.0, 0.3998], ["Si", 0.1667, 0.1667, 0.3998], ["Si", 0.3333, 0.5, 0.3998], ["Si", 0.5, 0.8333, 0.3998], ["Si", 0.5, 0.3333, 0.3998], ["Si", 0.6667, 0.6667, 0.3998], ["Si", 0.8333, 0.0, 0.3998], ["Si", 0.6667, 0.1667, 0.3998], ["Si", 0.8333, 0.5, 0.3998], ["Si", 0.0, 0.8333, 0.3998], ["Si", 0.0, 0.3333, 0.3998], ["C", 1.0, 0.5, 0.3873], ["C", 0.1667, 0.8333, 0.3873], ["C", 0.0, 0.0, 0.3873], ["C", 0.1667, 0.3333, 0.3873], ["C", 0.3333, 0.6667, 0.3873], ["C", 0.3333, 0.1667, 0.3873], ["C", 0.5, 0.5, 0.3873], ["C", 0.6667, 0.8333, 0.3873], ["C", 0.5, 1.0, 0.3873], ["C", 0.6667, 0.3333, 0.3873], ["C", 0.8333, 0.6667, 0.3873], ["C", 0.8333, 0.1667, 0.3873], ["Si", 1.0, 0.5, 0.3491], ["Si", 0.1667, 0.8333, 0.3491], ["Si", 0.0, 0.0, 0.3491], ["Si", 0.1667, 0.3333, 0.3491], ["Si", 0.3333, 0.6667, 0.3491], ["Si", 0.3333, 0.1667, 0.3491], ["Si", 0.5, 0.5, 0.3491], ["Si", 0.6667, 0.8333, 0.3491], ["Si", 0.5, 1.0, 0.3491], ["Si", 0.6667, 0.3333, 0.3491], ["Si", 0.8333, 0.6667, 0.3491], ["Si", 0.8333, 0.1667, 0.3491], ["C", 0.1667, 0.6667, 0.3364], ["C", 0.3333, 0.0, 0.3364], ["C", 0.1667, 0.1667, 0.3364], ["C", 0.3333, 0.5, 0.3364], ["C", 0.5, 0.8333, 0.3364], ["C", 0.5, 0.3333, 0.3364], ["C", 0.6667, 0.6667, 0.3364], ["C", 0.8333, 0.0, 0.3364], ["C", 0.6667, 0.1667, 0.3364], ["C", 0.8333, 0.5, 0.3364], ["C", 0.0, 0.8333, 0.3364], ["C", 0.0, 0.3333, 0.3364], ["H", 0.1667, 0.6667, 0.3149], ["H", 0.3333, 0.0, 0.3149], ["H", 0.1667, 0.1667, 0.3149], ["H", 0.3333, 0.5, 0.3149], ["H", 0.5, 0.8333, 0.3149], ["H", 0.5, 0.3333, 0.3149], ["H", 0.6667, 0.6667, 0.3149], ["H", 0.8333, 0.0, 0.3149], ["H", 0.6667, 0.1667, 0.3149], ["H", 0.8333, 0.5, 0.3149], ["H", 0.0, 0.8333, 0.3149], ["H", 0.0, 0.3333, 0.3149], ["Si", 0.9967, 0.499, 0.998], ["Si", 0.1669, 0.843, 0.9988], ["Si", 0.9897, 0.995, 0.9995], ["Si", 0.1594, 0.3251, 0.9968], ["Si", 0.3308, 0.6689, 0.999], ["Si", 0.3426, 0.1748, 0.9982], ["Si", 0.4972, 0.5085, 0.9994], ["Si", 0.6656, 0.8561, 0.0038], ["Si", 0.5215, 0.0014, 0.0008], ["Si", 0.6746, 0.3278, 0.9988], ["Si", 0.8279, 0.662, 0.9973], ["Si", 0.8097, 0.144, 0.0036], ["C", 0.1642, 0.6696, 0.0108], ["C", 0.3422, 0.0048, 0.0099], ["C", 0.166, 0.1629, 0.0105], ["C", 0.3249, 0.4975, 0.011], ["C", 0.4896, 0.8265, 0.015], ["C", 0.506, 0.3419, 0.0112], ["C", 0.6663, 0.6763, 0.0108], ["C", 0.8384, 0.0007, 0.0166], ["C", 0.6638, 0.1682, 0.0164], ["C", 0.8339, 0.5009, 0.0118], ["C", 0.9959, 0.8313, 0.0114], ["C", 0.9912, 0.3255, 0.0097], ["Si", 0.1659, 0.6673, 0.0498], ["Si", 0.336, 0.001, 0.0497], ["Si", 0.1666, 0.1659, 0.0496], ["Si", 0.3312, 0.4989, 0.0498], ["Si", 0.4973, 0.8315, 0.0519], ["Si", 0.5015, 0.3351, 0.0498], ["Si", 0.6671, 0.669, 0.0501], ["Si", 0.835, 0.0001, 0.0528], ["Si", 0.6658, 0.1673, 0.0525], ["Si", 0.8337, 0.5005, 0.0499], ["Si", 0.9989, 0.8323, 0.0499], ["Si", 0.9977, 0.3312, 0.0497], ["C", 0.1667, 0.5, 0.0633], ["C", 0.3333, 0.8333, 0.0633], ["C", 0.1667, 1.0, 0.0633], ["C", 0.3333, 0.3333, 0.0633], ["C", 0.5, 0.6667, 0.0633], ["C", 0.5, 0.1667, 0.0633], ["C", 0.6667, 0.5, 0.0633], ["C", 0.8333, 0.8333, 0.0633], ["C", 0.6667, 1.0, 0.0633], ["C", 0.8333, 0.3333, 0.0633], ["C", 0.0, 0.6667, 0.0633], ["C", 0.0, 0.1667, 0.0633], ["Si", 0.1667, 0.5, 0.1014], ["Si", 0.3333, 0.8333, 0.1014], ["Si", 0.1667, 1.0, 0.1014], ["Si", 0.3333, 0.3333, 0.1014], ["Si", 0.5, 0.6667, 0.1014], ["Si", 0.5, 0.1667, 0.1014], ["Si", 0.6667, 0.5, 0.1014], ["Si", 0.8333, 0.8333, 0.1014], ["Si", 0.6667, 1.0, 0.1014], ["Si", 0.8333, 0.3333, 0.1014], ["Si", 0.0, 0.6667, 0.1014], ["Si", 0.0, 0.1667, 0.1014], ["C", 0.1667, 0.6667, 0.1141], ["C", 0.3333, 0.0, 0.1141], ["C", 0.1667, 0.1667, 0.1141], ["C", 0.3333, 0.5, 0.1141], ["C", 0.5, 0.8333, 0.1141], ["C", 0.5, 0.3333, 0.1141], ["C", 0.6667, 0.6667, 0.1141], ["C", 0.8333, 0.0, 0.1141], ["C", 0.6667, 0.1667, 0.1141], ["C", 0.8333, 0.5, 0.1141], ["C", 0.0, 0.8333, 0.1141], ["C", 0.0, 0.3333, 0.1141], ["Si", 0.1667, 0.6667, 0.1522], ["Si", 0.3333, 0.0, 0.1522], ["Si", 0.1667, 0.1667, 0.1522], ["Si", 0.3333, 0.5, 0.1522], ["Si", 0.5, 0.8333, 0.1522], ["Si", 0.5, 0.3333, 0.1522], ["Si", 0.6667, 0.6667, 0.1522], ["Si", 0.8333, 0.0, 0.1522], ["Si", 0.6667, 0.1667, 0.1522], ["Si", 0.8333, 0.5, 0.1522], ["Si", 0.0, 0.8333, 0.1522], ["Si", 0.0, 0.3333, 0.1522], ["C", 1.0, 0.5, 0.1647], ["C", 0.1667, 0.8333, 0.1647], ["C", 0.0, 0.0, 0.1647], ["C", 0.1667, 0.3333, 0.1647], ["C", 0.3333, 0.6667, 0.1647], ["C", 0.3333, 0.1667, 0.1647], ["C", 0.5, 0.5, 0.1647], ["C", 0.6667, 0.8333, 0.1647], ["C", 0.5, 1.0, 0.1647], ["C", 0.6667, 0.3333, 0.1647], ["C", 0.8333, 0.6667, 0.1647], ["C", 0.8333, 0.1667, 0.1647], ["Si", 1.0, 0.5, 0.2029], ["Si", 0.1667, 0.8333, 0.2029], ["Si", 0.0, 0.0, 0.2029], ["Si", 0.1667, 0.3333, 0.2029], ["Si", 0.3333, 0.6667, 0.2029], ["Si", 0.3333, 0.1667, 0.2029], ["Si", 0.5, 0.5, 0.2029], ["Si", 0.6667, 0.8333, 0.2029], ["Si", 0.5, 1.0, 0.2029], ["Si", 0.6667, 0.3333, 0.2029], ["Si", 0.8333, 0.6667, 0.2029], ["Si", 0.8333, 0.1667, 0.2029], ["C", 0.1667, 0.6667, 0.2156], ["C", 0.3333, 0.0, 0.2156], ["C", 0.1667, 0.1667, 0.2156], ["C", 0.3333, 0.5, 0.2156], ["C", 0.5, 0.8333, 0.2156], ["C", 0.5, 0.3333, 0.2156], ["C", 0.6667, 0.6667, 0.2156], ["C", 0.8333, 0.0, 0.2156], ["C", 0.6667, 0.1667, 0.2156], ["C", 0.8333, 0.5, 0.2156], ["C", 0.0, 0.8333, 0.2156], ["C", 0.0, 0.3333, 0.2156], ["H", 0.1667, 0.6667, 0.2371], ["H", 0.3333, 0.0, 0.2371], ["H", 0.1667, 0.1667, 0.2371], ["H", 0.3333, 0.5, 0.2371], ["H", 0.5, 0.8333, 0.2371], ["H", 0.5, 0.3333, 0.2371], ["H", 0.6667, 0.6667, 0.2371], ["H", 0.8333, 0.0, 0.2371], ["H", 0.6667, 0.1667, 0.2371], ["H", 0.8333, 0.5, 0.2371], ["H", 0.0, 0.8333, 0.2371], ["H", 0.0, 0.3333, 0.2371], ["Tb", 0.4689, 0.7757, 0.7715], ["O", 0.1657, 0.8647, 0.9655], ["Ba", 0.3062, 0.4873, 0.9293], ["N", 0.3536, 0.1898, 0.7599], ["O", 0.9658, 0.4831, 0.5861], ["O", 0.71, 0.2485, 0.7423], ["Ba", 0.84, 0.5813, 0.6805], ["O", 0.2917, 0.0548, 0.7026], ["O", 0.8639, 0.2053, 0.8933], ["N", 0.9465, 0.7884, 0.7768], ["O", 0.3017, 0.5956, 0.6857], ["O", 0.018, 0.0612, 0.75], ["O", 0.1771, 0.6991, 0.8994], ["O", 0.6306, 0.2063, 0.8061], ["O", 0.5019, 0.4326, 0.8405], ["Tb", 0.4307, 0.3615, 0.6118], ["Tb", 0.7918, 0.3745, 0.7812], ["O", 0.3229, 0.1417, 0.6416], ["O", 0.4714, 0.6006, 0.7486], ["O", 0.329, 0.1707, 0.5853], ["Tb", 0.1569, 0.9624, 0.6669], ["O", 0.4968, 0.5252, 0.9662], ["O", 0.603, 0.4507, 0.6516], ["O", 0.9465, 0.9827, 0.9672], ["O", 0.543, 0.833, 0.814], ["Tb", 0.545, 0.4539, 0.7414], ["O", 0.0898, 0.1167, 0.6814], ["Ba", 0.1544, 0.078, 0.9365], ["O", 0.8545, 0.6437, 0.8613], ["O", 0.7281, 0.6232, 0.7171], ["Ba", 0.7429, 0.6926, 0.8132], ["O", 0.8029, 0.9774, 0.7103], ["Tb", 0.4703, 0.0755, 0.7321], ["O", 0.9214, 0.8225, 0.6576], ["O", 0.8047, 0.6449, 0.9646], ["N", 0.4824, 0.4221, 0.9066], ["Tb", 0.2628, 0.5726, 0.7313], ["Tb", 0.464, 0.2787, 0.8043], ["Tb", 0.5461, 0.8256, 0.6078], ["O", 0.7178, 0.9389, 0.7665], ["N", 0.2244, 0.5992, 0.7759], ["Tb", 0.8669, 0.0289, 0.8749], ["O", 0.0034, 0.9868, 0.585], ["O", 0.0933, 0.3337, 0.719], ["O", 0.7027, 0.823, 0.5831], ["O", 0.2274, 0.2355, 0.8139], ["O", 0.9432, 0.2124, 0.6487], ["O", 0.4072, 0.3743, 0.7022], ["Ba", 0.3952, 0.7303, 0.8566], ["O", 0.5202, 0.531, 0.5839], ["N", 0.8521, 0.1571, 0.5878], ["Tb", 0.8711, 0.1627, 0.7394], ["O", 0.1489, 0.311, 0.9637], ["Tb", 0.4692, 0.242, 0.6749], ["Tb", 0.1378, 0.3355, 0.6739], ["N", 0.5111, 0.9992, 0.5905], ["Tb", 0.489, 0.5776, 0.6699], ["Ba", 0.16, 0.5858, 0.6184], ["O", 0.6711, 0.793, 0.884], ["Ba", 0.9561, 0.4467, 0.8667], ["Tb", 0.8325, 0.9755, 0.6691], ["Ba", 0.8638, 0.2402, 0.9438], ["Tb", 0.6324, 0.5679, 0.8755], ["Ba", 0.7314, 0.2394, 0.6179], ["O", 0.6337, 0.4611, 0.7823], ["Tb", 0.1207, 0.4073, 0.8045], ["O", 0.341, 0.6895, 0.9655], ["N", 0.134, 0.8012, 0.589], ["Ba", 0.1049, 0.8547, 0.8652], ["O", 0.2702, 0.8471, 0.6501], ["O", 0.9123, 0.2492, 0.7818], ["Tb", 0.563, 0.3819, 0.947], ["O", 0.5555, 0.1064, 0.6875], ["O", 0.1901, 0.3461, 0.5856], ["N", 0.6877, 0.2963, 0.966], ["Tb", 0.4311, 0.8575, 0.6813], ["O", 0.3154, 0.4273, 0.6428], ["Tb", 0.2053, 0.1799, 0.724], ["Tb", 0.0275, 0.1684, 0.6083], ["Tb", 0.1623, 0.6951, 0.9435], ["Tb", 0.7257, 0.056, 0.8053], ["Tb", 0.825, 0.8376, 0.7435], ["Tb", 0.103, 0.7169, 0.7913], ["O", 0.6473, 0.3587, 0.5864], ["O", 0.8787, 0.0743, 0.8338], ["O", 0.9715, 0.5074, 0.8115], ["Tb", 0.1307, 0.0396, 0.7868], ["O", 0.0967, 0.0839, 0.881], ["O", 0.3498, 0.6719, 0.5857], ["Ba", 0.7015, 0.7853, 0.9437], ["O", 0.2043, 0.9154, 0.8151], ["N", 0.3983, 0.8394, 0.7303], ["N", 0.588, 0.8143, 0.6546], ["N", 0.201, 0.4627, 0.8489], ["Ba", 0.8621, 0.7169, 0.6035], ["O", 0.3621, 0.198, 0.9653], ["Tb", 0.3138, 0.9819, 0.6084], ["N", 0.6693, 0.9966, 0.9788], ["O", 0.0112, 0.5045, 0.9647], ["Tb", 0.2666, 0.3041, 0.8566]]}, "definitions": "The barrier for holes is the channel's valence edge less the insulator's, and that for electrons is the insulator's conduction edge less the channel's. By our own rule, the glass's valence edge passes over one filled level for every 20 anions, which in oxides usually puts it 0.2 to 0.7 eV under the highest, and with nitrogen can put it further. Its conduction edge passes over up to as many empty levels that are spread over fewer than ten atoms.", "notes_on_the_results": {"known_limit": "Against 12 measured cases on GaN and SiC, ten of this method's conduction edges were within about 0.8 eV, as often high as low. MgO's was about 3 eV too low, and that of an oxide of Al and Ti 1.5 eV too high. So a change in the barrier for electrons between insulators was no better than predicting none. Where our DFT code holds a lanthanide's 4f shell in the core, it uses pslibrary's PAW files with an added f projector. That projector was set by agreement with VASP, so a repeat in VASP isn't wholly independent. "}, "run_times": ["r²SCAN and HSE06 on the channel's crystal in our DFT code (8 atoms): 8 s on 16 vCPUs (Intel Xeon).", "melt, quench and vibrations of the glass with PET-MAD, 6 runs (96 atoms): 1,498 to 1,754 s each on 4 vCPUs (AMD EPYC).", "r²SCAN relaxation of the glass in our DFT code, 6 runs (96 atoms): 163 to 958 s each on 16 vCPUs (AMD EPYC, Intel Xeon).", "levels of the glass in our DFT code, once with HSE06 and twice with dielectric-dependent PBE0, 6 runs (96 atoms): 318 to 675 s each on 16 vCPUs (AMD EPYC, Intel Xeon).", "melt and quench of the insulator on the channel with PET-MAD, 10 runs (268 atoms): 740 to 1,811 s each on 16 vCPUs (AMD EPYC, Intel Xeon).", "r²SCAN relaxation of the stack in our DFT code, 10 runs (364 atoms): 273 to 986 s each on 16 vCPUs (AMD EPYC, Intel Xeon)."]}